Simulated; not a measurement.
{"formula": "K2TeSe4", "space_group": "C2/m", "property": "spin–orbit splittings at the band edges", "method": {"name": "r²SCAN with spin–orbit coupling", "program": "dft", "known_error": "In our tests on 11 semiconductors with no atom heavier than tellurium, r²SCAN's split-off energies were typically 5% under the measured ones (in Carrier and Wei, arXiv:cond-mat/0403409), while its gaps are usually too narrow, and its spin splittings have had only one test against measurement (Sakano et al., arXiv:1205.3005)."}, "notes": ["The bands, and so the gap, were made self-consistent with spin–orbit coupling, with no atom moved.", "The crystal has an inversion, which with time reversal keeps every level twofold, so no band's spins are split.", "Coordinates of k are in the reciprocal axes of the conventional cell.", "The remaining notes are on the crystal's structure and ground state.", "Without spin–orbit coupling, a narrow gap in r²SCAN+rVV10 of a compound of Sb, Te, Hg or Tl can be too wide as well as too narrow."], "structure": {"cell": {"a": 10.521, "b": 8.358, "c": 5.242, "beta": 115.99}, "sites": [["K", "4i", 0.3216, 0, 0.6664], ["Te", "2a", 0, 0, 0], ["Se", "8j", 0.0884, 0.2444, 0.74]], "relaxed_in": "r²SCAN+rVV10", "starting_structure": "a calculated one from the Open Quantum Materials Database"}, "values": {"r²SCAN_gap_without_the_coupling_eV": 0.99, "r²SCAN_gap_with_the_coupling_eV": 0.97, "valence_top_at": "Γ", "conduction_bottom_at": "near k = (1, 0.33, −0.5)", "valence_spin_splitting_meV": 0, "valence_spin_splitting_coefficient_α_eV_Å": 0, "conduction_spin_splitting_meV": 0, "conduction_spin_splitting_coefficient_α_eV_Å": 0}, "ground_state": {"method": "r²SCAN+rVV10", "program": "dft", "energy_above_hull_meV_per_atom": 0, "magnetic_order": "none"}, "notes_on_the_results": {"notes": ["Without the coupling, neither edge is a threefold level that lies clear of the other bands, so no split-off energy is given."]}, "run_times": {"this_property": ["r²SCAN single point, 2 runs (7 atoms): 7 s (45 k-points) and 22 s (180 k-points) on 4 vCPUs (Intel Xeon).", "r²SCAN single point with band energies, 3 runs (7 atoms, 45 k-points): from 11 s (bands at 78 k-points) to 21 s (bands at 27 k-points) on 4 vCPUs, summing to 43 s.", "r²SCAN+SOC single point with band energies (7 atoms, 45 k-points, with a search for the band edges over many further k-points): 15 s on 16 vCPUs (Intel Xeon).", "Together these used 8.8 vCPU-minutes."]}}